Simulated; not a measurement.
{"formula": "Zr2In3", "space_group": "P4/m", "property": "relaxed structure and formation energy", "method": {"name": "r²SCAN", "program": "dft", "known_error": "On alloys and other crystals with few anions or none in our tests, it missed measured formation enthalpies by 0.05 eV per atom and volumes by 1.5% on average. Its competing phases and elements may have used one too. Put on one zero, their energies agreed within 0.13 meV per atom in nine of ten, but about one magnetic run in fifty ended in another state."}, "notes": ["A learned potential took the relaxation's first steps, and DFT finished it. No distortion of lower symmetry was looked for, except any that an order of spins or orbitals brings, so the crystal may be unstable against one.", "The hull is built from a list of measured and predicted phases of these elements, in the same method. Most of those were relaxed by a learned potential and then loosely by DFT, which in a few left the potential's cell as it was.", "In our tests the cohesive energies of 22 transition metals missed by 0.4 eV per atom on average, and a compound carries its elements' errors in proportion.", "The states at the Fermi level are averaged over about 0.1 eV.", "A label such as In1 counts that element's sites, in the structure's order.", "The formation energy is relative to ω-Zr (lower in r²SCAN than its usual form) and tetragonal In."], "values": {"formation_energy_eV_per_atom": -0.42, "energy_above_hull_meV_per_atom": 0, "cohesive_energy_eV_per_atom": 4.14, "band_gap_eV": 0.0, "states_at_fermi_level_per_eV_per_atom": 0.51, "unenhanced_sommerfeld_coefficient_mJ_per_K2_per_mol_of_atoms": 1.19, "density_g_per_cm3": 7.9, "volume_Å3_per_atom": 22.16, "magnetic_order": "none", "dimensions_of_bonding": 3, "is_polar": false, "nearest_neighbours_Å": {"In–In": 2.99, "Zr–In": 2.99}, "neighbours": {"Zr": "9 In at 2.99 to 3.21 Å and 3 Zr (2 at 3.25 and 1 at 3.27 Å) [cuboctahedron]", "In1": "4 Zr at 2.99 Å and 8 In at 3.23 Å [cuboctahedron]", "In2": "4 In at 3.07 Å and 8 Zr at 3.21 Å [cuboctahedron]", "In3": "6 In at 2.99 to 3.30 Å and 6 Zr (2 at 3.06, 2 at 3.11 and 2 at 3.19 Å) [cuboctahedron]"}, "lowest_mixture_of_other_formulas": [{"formula": "ZrIn2", "space_group": "I4_1/amd", "share_of_atoms": 0.6, "formation_energy_eV_per_atom": -0.4, "structure_is_from": "the Materials Project"}, {"formula": "ZrIn", "space_group": "P4/mmm", "share_of_atoms": 0.4, "formation_energy_eV_per_atom": -0.434, "structure_is_from": "the Materials Project"}], "energy_above_that_mixture_meV_per_atom": -6}, "structure": {"cell": {"a": 7.035, "c": 4.476}, "sites": [["Zr", "4j", 0.1972, 0.3764, 0], ["In", "1a", 0, 0, 0], ["In", "1d", 0.5, 0.5, 0.5], ["In", "4k", 0.1041, 0.6848, 0.5]], "relaxed_in": "r²SCAN", "before_relaxation": {"source": "a calculated one, made by putting other elements into a structure from the Materials Project or the Crystallography Open Database and relaxing it with the learned potential PET-OMat", "space_group": "P4/m", "cell": {"a": 7.079, "c": 4.489}, "sites": [["Zr", "4j", 0.1979, 0.3781, 0], ["In", "1a", 0, 0, 0], ["In", "1d", 0.5, 0.5, 0.5], ["In", "4k", 0.1038, 0.6854, 0.5]]}}, "notes_on_the_results": {"notes": ["Another structure of this formula, one built by analogy in space group Fdd2, lies 34 meV per atom above the crystal.", "The relaxed crystal is itself among the listed phases, one from Alexandria.", "No lower state came from starting with parallel or opposed spins."]}, "run_times": {"relaxation_and_ground_state": ["r²SCAN single point, 6 runs (10 atoms): from 11 s (144 k-points, light settings) to 22 s (144 k-points, spin-polarised, light settings) on 4 vCPUs (AMD EPYC), summing to 1.7 min.", "r²SCAN single point, 5 runs (spin-polarised, light settings): from 8 s (20 atoms, 72 k-points) to 15 s (10 atoms, 144 k-points) on 16 vCPUs (AMD EPYC), summing to 55 s.", "r²SCAN relaxation (10 atoms, 180 k-points, 4 steps): 9 s on 16 vCPUs (AMD EPYC).", "r²SCAN single point with band energies (10 atoms, 192 k-points, bands at 149 k-points): 17 s on 16 vCPUs (AMD EPYC).", "Together these used 28 vCPU-minutes."]}}